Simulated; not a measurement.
{"formula": "Sr3In2Sn4", "space_group": "C2/m", "property": "orbital make-up of the electronic states", "method": {"name": "r²SCAN, with Löwdin's projections of the states", "program": "our DFT code", "known_error": "In our tests on 61 crystals, our DFT code and VASP agreed within 0.05 eV on a centre and 1 point on a share nine times in ten, but another choice of orbitals often changes a share by 10 to 60% of itself, and typically moves a centre by 0.1 eV, or by 0.3 for an early metal's d and 0.7 for a metal's p."}, "notes": ["Our DFT code projects the states on free atoms' orbitals, made orthogonal by Löwdin's method, and our own script averages over energy, so counts and shares are approximate.", "A shell's centre is the mean energy of the middle 80% of its filled states, over all its element's atoms, and its marks are the means around their 10% and 90% points. Its count includes its share of the bonds, so a formally empty shell has one too.", "Energies are from the Fermi level, and states are counted down to −17 eV. A shell may have gaps between its marks, so its centre is a mean and needn't be a level. Weight in a distant band can pull a mark far out, and the centre too.", "Densities of states are of both spins, and are converged to about 5%, except beside narrow peaks and in dips. Those at the Fermi level are averaged over about 0.1 eV, so beside a steep edge they take in its tail.", "The rest of the states lies in shells that aren't named, such as most elements' outer s, or in no orbital, as between the atoms. Most metals' empty p shells aren't projected on, so their neighbours' counts and shares take in part of that weight.", "The empty d shell of Sr is projected on for the shares, and not for the counts.", "The d shell of Sr is wide enough to take in part of the neighbours' states, so its weight at the Fermi level can be too high.", "These states are calculated without spin–orbit coupling, which would split In 5p and Sn 5p."], "structure": {"cell": {"a": 17.736, "b": 4.63, "c": 7.726, "beta": 111.22}, "sites": [["Sr", "2a", 0, 0, 0], ["Sr", "4i", 0.1415, 0, 0.5895], ["In", "4i", 0.3338, 0, 0.0399], ["Sn", "4i", 0.2044, 0, 0.2096], ["Sn", "4i", 0.4993, 0, 0.6803]], "relaxed_in": "r²SCAN", "starting_structure": "a calculated one from the Alexandria database"}, "values": {"filled_shells": {"In 5s": {"electrons_per_atom": 1.2, "centre_eV": -5.6, "lower_mark_eV": -8.7, "upper_mark_eV": -2.9}, "In 5p": {"electrons_per_atom": 2.1, "centre_eV": -3.0, "lower_mark_eV": -7.6, "upper_mark_eV": -0.7}, "Sn 5s": {"electrons_per_atom": 1.6, "centre_eV": -6.82, "lower_mark_eV": -8.6, "upper_mark_eV": -3.2}, "Sn 5p": {"electrons_per_atom": 3.2, "centre_eV": -1.67, "lower_mark_eV": -4.7, "upper_mark_eV": -0.4}}, "states_at_the_fermi_level_per_eV_per_atom": 0.38, "mean_states_per_eV_per_atom_in_ranges_from_the_fermi_level": {"−1.5 to 0 eV": 0.68, "−0.3 to 0 eV": 0.5, "0 to 0.3 eV": 0.34, "0 to 1.5 eV": 0.31}, "shares_at_the_fermi_level_percent": {"Sn 5p": 61, "Sr 4d": 22, "In 5p": 10, "Sn 5s": 2, "In 5s": 1, "the rest": 3}, "states_at_the_fermi_level_per_eV_per_atom_of_its_element": {"Sr 4d": 0.25, "In 5s": 0.02, "In 5p": 0.18, "Sn 5s": 0.016, "Sn 5p": 0.53}}, "ground_state": {"method": "r²SCAN", "program": "our DFT code", "energy_above_hull_meV_per_atom": 62, "magnetic_order": "none"}, "notes_on_the_results": {"notes": ["Within 1.5 eV of the Fermi level the density of states, per eV and atom and averaged over about 0.1 eV, is highest (0.81) at −1.35 eV. It stays above half of that from −2.38 to −0.03 eV, which reaches beyond those 1.5 eV. Within 1.5 eV of the Fermi level it is lowest (0.18) at +0.60 eV.", "The remaining notes are on the crystal's structure and ground state.", "Another structure of this formula, one from Alexandria in space group C2/m too but with its atoms arranged differently, lies 26 meV per atom below the crystal."]}, "run_times": {"this_property": ["Our DFT code, r²SCAN single point with density of states, 2 runs (9 atoms, 320 k-points, 2,025-point k-mesh for the density of states): 89 s each on 16 vCPUs (Intel Xeon).", "Of these, the runs added for the analysis of the shells (methods run: r²SCAN) used 24 vCPU-minutes.", "Of these, the runs added for the analysis of the Fermi level (methods run: r²SCAN) used 24 vCPU-minutes.", "A calculation may also rest on runs that weren't added for it."]}}